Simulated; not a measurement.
{"formula": "Sn2OF2", "space_group": "C2/m", "property": "Mössbauer parameters", "of": {"nucleus": "119Sn"}, "method": {"name": "r²SCAN+rVV10", "program": "dft", "known_error": "In our tests its isomer shifts missed 27 measured ones by 0.12 mm/s on average, and its splittings were typically a quarter off, and too large for tin(II)."}, "notes": ["The parameters are for atoms at rest. Velocities are for the γ ray of 23.87 keV. The splitting has the sign of eQVzz, for the excited level's tabulated quadrupole moment Q of −132 mb (Stone, IAEA, INDC(NDS)-0833, 2021). A site's number counts its element's sites in the structure's order.", "The isomer shift is against CaSnO₃ or SnO₂, from the density at the nucleus by a straight line that is fitted to the measured shifts of 27 sites. How well it ranks similar crystals hasn't been tested.", "Spin–orbit coupling is left out, which can move the gradients at and beside Sn. In our tests it moved some heavy elements' by next to nothing, and Bi's in Bi₂Se₃ by over half.", "The remaining notes are on the crystal's structure and ground state.", "A crystal with this formula and space group has been made, but this one began from another, predicted structure, and needn't have the same arrangement of atoms.", "The gap in r²SCAN+rVV10 is typically 20 to 30% too narrow, by our tests."], "caution": "The crystal's structure or ground state is in some doubt; see the notes after the results.", "values": {"sites": {"Sn1": {"isomer_shift_mm_per_s": 3.04, "quadrupole_splitting_mm_per_s": 2.7, "Vzz_1e21_V_per_m2": -32.3, "asymmetry": 0.23, "Vzz_axis": "along c"}, "Sn2": {"isomer_shift_mm_per_s": 3.38, "quadrupole_splitting_mm_per_s": 2.95, "Vzz_1e21_V_per_m2": -35.4, "asymmetry": 0.17, "Vzz_axis": "at 16° to its shortest bond (to O)"}}, "mean_isomer_shift_mm_per_s": 3.21}, "structure": {"cell": {"a": 11.638, "b": 4.373, "c": 8.321, "beta": 121.82}, "sites": [["Sn", "4i", 0.0711, 0, 0.3683], ["Sn", "4i", 0.3129, 0, 0.8766], ["O", "4i", 0.1208, 0, 0.6482], ["F", "4i", 0.2352, 0, 0.0686], ["F", "4i", 0.3542, 0, 0.5553]], "relaxed_in": "r²SCAN+rVV10", "starting_structure": "a calculated one from the Alexandria database"}, "ground_state": {"method": "r²SCAN+rVV10", "program": "dft", "energy_above_hull_meV_per_atom": 83, "magnetic_order": "none"}, "notes_on_the_results": {"notes": ["By Löwdin's projections, Sn1's valence shell holds 1.64 s and 1.37 p electrons, of which the p orbital along the axis of Vzz holds 0.66 electrons, and the two across it 0.36 each on average; Sn2's valence shell holds 1.72 s and 1.31 p electrons, of which the p orbital along the axis of Vzz holds 0.62 electrons, and the two across it 0.35 each on average. These counts move charge from anions to cations, so they compare only between sites with like neighbours, and to about 0.03 electron. In our tests such counts followed large changes of a gradient, but not always those of about 10%. In a few test crystals an s electron was worth about +3.6 mm/s of shift, and a p electron −0.4.", "The remaining notes are on the crystal's structure and ground state.", "Another structure of this formula, a measured one (COD 2106752) in space group C2/m too but with its atoms arranged differently, lies 68 meV per atom below the crystal."]}, "run_times": {"this_property": ["r²SCAN+rVV10 single point with electric field gradients (10 atoms, 240 k-points): 8 s on 16 vCPUs (AMD EPYC).", "r²SCAN+rVV10 single point (10 atoms, 240 k-points): 8 s on 16 vCPUs (AMD EPYC).", "Together these used 4.3 vCPU-minutes."]}}